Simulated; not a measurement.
{"formula": "Mg2GeO4", "space_group": "Imma", "property": "point defect", "of": {"defect": "N on O's site", "site": ["O", "8i", 0.2221, 0.25, 0.0007]}, "method": {"name": "r²SCAN supercell at one k-point, searched from several starting structures in PBEsol, corrected for its size, and set against HSE06's band edges", "program": "VASP 6.6.1, with our DFT code for the band edges and the permittivity, and pydefect 0.10.1 for the correction", "known_error": "Twenty-four acceptors' levels were 0.26 eV from measured ones on average, and mostly too deep; formation energies were 0.5 eV off for Schottky and Frenkel pairs, nearly all in halides, and a like calculation of neutral oxygen vacancies was 0.8 eV off."}, "notes": ["N₂ and O₂ are taken as no richer than at 1000 K and 1 bar, and all else is at 0 K.", "The remaining notes are on the crystal's structure and ground state.", "The gap in r²SCAN is typically 20 to 30% too narrow, by our tests."], "caution": "Some of these results are doubtful; see the notes after them.", "structure": {"cell": {"a": 5.891, "b": 5.871, "c": 8.355}, "sites": [["Mg", "4c", 0.25, 0.25, 0.25], ["Mg", "4e", 0, 0.25, 0.6396], ["Ge", "4a", 0, 0, 0], ["O", "8h", 0, 0.0141, 0.2208], ["O", "8i", 0.2221, 0.25, 0.0007]], "relaxed_in": "r²SCAN", "starting_structure": "a guess, made by putting other elements into another crystal's structure, and relaxing or resizing it with learned potentials"}, "values": {"host_band_gap_eV": 4.93, "stable_charges": [0, -1], "further_charges_may_be_stable": true, "transition_levels": [{"charges": "0/-1", "above_valence_band_eV": 2.66, "below_conduction_band_eV": 2.27}], "formation_energy_with_fermi_level_at_valence_band_top_eV": {"0": 3.09, "-1": 5.75}, "formation_energy_with_fermi_level_in_mid_gap_eV": 3.09, "growth_for_these_energies": {"favours_the_defect": "most", "chemical_potentials_from_elements_at_0_K_eV": {"N": -1.03, "O": -2.83}, "in_equilibrium_with": ["the phases into which the crystal would decompose, in its place", "elemental Ge", "N₂ gas at 1000 K and 1 bar", "solid MgGeO₃ from the Materials Project", "solid Mg₁₄Ge₅O₂₄ from the Materials Project"]}, "unpaired_electrons": {"0": 1, "-1": 0}, "capture_of_a_carrier": {"charge_before": -1, "captures": "hole", "zero_phonon_line_eV": 2.66, "relaxation_energy_eV": 1.15, "mean_phonon_energy_meV": 63, "huang_rhys_factor": 18.1, "classical_barrier_to_nonradiative_capture_eV": 0.5, "emission_peak_if_radiative_eV": 1.51, "emission_width_at_300_K_eV": 0.69}}, "ground_state": {"method": "r²SCAN", "program": "our DFT code", "energy_above_hull_meV_per_atom": 52, "magnetic_order": "none"}, "notes_on_the_results": {"notes": ["Charges from +1 to −1 were calculated, in a supercell of 84 atoms whose images lie 10.2 Å apart. There, at one mean-value k-point, away from Γ, VASP relaxed ten defect structures with PBEsol, and then, with r²SCAN, the best at each charge that the defect held. A relaxation stops, often at its first step in the second functional, once it is predicted to gain under 4 meV more in the first or 8 meV in the second, and that gain is counted. One that runs out of steps may have up to 50 meV left. The size correction (after Kumagai and Oba) uses a static permittivity of 7.1 to 12.8 by axis. Of two sites it is on the one that is lowest at a charge of −1, by 0.98 eV in PBEsol. Its other charges were started only there, and on another site its levels may differ.", "Aligned by the mean electrostatic potential, HSE06's valence-band top lies 0.87 eV below r²SCAN's, and its conduction-band bottom 0.27 eV above r²SCAN's, whose gap is 3.78 eV with the supercell's settings. Unless it is said below, a deep level stays put while those edges move, so its depth changes by that edge's shift.", "At a charge of −1, it has 2 Ge at 1.89 Å and 2 Mg at 2.00 to 2.08 Å, where O had 2 Ge at 1.97 Å and 2 Mg at 2.01 to 2.09 Å. At a charge of 0, with one unpaired electron and 72% of the atoms' spin on one N, it has 2 Ge at 1.97 Å and 2 Mg at 2.08 to 2.28 Å, where O had 2 Ge at 1.97 Å and 2 Mg at 2.01 to 2.09 Å. At a charge of +1, it has 2 Ge at 1.98 Å and 2 Mg at 2.12 to 2.43 Å, where O had 2 Ge at 1.97 Å and 2 Mg at 2.01 to 2.09 Å.", "These energies put the crystal 34 meV per atom above its competing phases of other formulas, so it is taken as level with them, which narrows the chemical potentials' range or fixes them.", "At a charge of −1 the defect can capture a hole from the valence-band top, which frees 2.66 eV. The atoms then move, by 1.6 amu^½ Å in mass-weighted distance, and give 1.15 eV to phonons, so the emission peaks at 1.51 eV. Of that relaxation, 0.42 eV is the correction for the cell's size, mostly for the ions' polarisation beyond it. The motion and its forces are only those within the cell. By the forces that set off that motion, the phonons' mean energy is 63 meV, and so the Huang–Rhys factor is 18. That makes the band 0.63 eV wide at half its height in the cold, and 0.69 eV at 300 K. The two states' parabolas cross 0.50 eV up, which is the classical barrier to capture without light. Any error in HSE06's gap passes into these energies. Stiff modes rule the phonons' mean energy, so the Huang–Rhys factor is a lower bound. The hole is taken from its band's edge, though by this method it first traps itself in this crystal, by 0.80 eV, which would lower the zero-phonon line by as much. In our tests in GaN, this method's emission peaks were 0.15 to 0.9 eV too low.", "At a charge of +1, but for the move of the valence-band top to HSE06's, holes are bound hardly more deeply than in the perfect crystal, if at all, and may lie on the host. So that charge isn't counted. Whether a charge more positive than 0 is stable isn't known, since that turns on an energy that this method can't give.", "These numbers aren't settled, and are only for information. With the Fermi level at the valence-band top, the formation energy came out at 2.71 eV at a charge of +1. Counted from the valence-band top, the runs put the level (+1/0) at 0.38 eV.", "Only the nearest neighbours are listed, so longer bonds may be left out. HSE06 often makes so wide a gap too narrow, by a few tenths of an eV or, in the widest, by over 2 eV, so levels may lie further from one edge or both than is given, and one just inside the true gap may be missed. The edges' error also passes into the formation energies of charged states, and of those with a shallow or localised carrier.", "The remaining notes are on the crystal's structure and ground state.", "The crystal lies 52 meV per atom above another structure of this formula, a measured one (COD 9010486) in space group Fd-3m."]}, "run_times": {"this_property": ["Our DFT code, r²SCAN single point (14 atoms, 72 k-points): 4 s on 4 vCPUs (AMD EPYC).", "Our DFT code, HSE06 single point with band energies (14 atoms, 48 k-points, bands at 2 k-points): 36 s on 16 vCPUs (AMD EPYC).", "Our DFT code, r²SCAN single point with band energies (14 atoms, 5×5×5 k-mesh, bands at 4 k-points): 5 s on 4 vCPUs (AMD EPYC).", "Our DFT code, r²SCAN DFPT Γ-point phonons, permittivity and Born charges with their ground state (14 atoms, 72 k-points, further k-points of its own for the field's response): 20 s on 16 vCPUs (AMD EPYC).", "pydefect, finite-size charge corrections, 10 runs: 2 s each on 4 vCPUs (Intel Xeon), summing to 20 s.", "Its runs, timed or not, include those on the perfect crystal, and any on an element, but not those behind its hull of competing phases."]}}